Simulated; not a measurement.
{"formula": "RbAg2NbCl8", "space_group": "P-1", "property": "relaxed structure and formation energy", "method": {"name": "r²SCAN+rVV10", "program": "dft"}, "notes": ["A learned potential took the relaxation's first steps, and DFT finished it. No distortion of lower symmetry was looked for, except any that an order of spins or orbitals brings, so the crystal may be unstable against one.", "The hull is built from a list of measured and predicted phases of these elements, in the same method. Most of those were relaxed by a learned potential and then loosely by DFT, which in a few left the potential's cell as it was.", "In our tests the cohesive energies of 22 transition metals missed by 0.4 eV per atom on average, and a compound carries its elements' errors in proportion.", "A label such as Cl1 counts that element's sites, in the structure's order.", "The formation energy is relative to bcc Rb, fcc Ag, bcc Nb and Cl₂ molecules.", "Our list of phases has no other structure of this formula, so none was compared.", "r²SCAN+rVV10 puts Cu's and Ag's filled d levels too high, so such a compound's gap is typically 1 to 2 eV too narrow, and can close."], "caution": "Some of these results are doubtful; see the notes after them.", "structure": {"cell": {"a": 6.192, "b": 6.732, "c": 8.345, "alpha": 72.11, "beta": 82.76, "gamma": 84.07}, "sites": [["Rb", "1a", 0, 0, 0], ["Ag", "2i", 0.489, 0.4939, 0.8048], ["Nb", "1g", 0, 0.5, 0.5], ["Cl", "2i", 0.0448, 0.5149, 0.7775], ["Cl", "2i", 0.1637, 0.8197, 0.3833], ["Cl", "2i", 0.3426, 0.3079, 0.4932], ["Cl", "2i", 0.5053, 0.7999, 0.9263]], "relaxed_in": "r²SCAN+rVV10", "before_relaxation": {"source": "a calculated one from the Alexandria database", "space_group": "P-1", "cell": {"a": 6.294, "b": 7.488, "c": 9.213, "alpha": 68.67, "beta": 83.31, "gamma": 86.32}, "sites": [["Rb", "1a", 0, 0, 0], ["Ag", "2i", 0.4941, 0.5357, 0.8227], ["Nb", "1g", 0, 0.5, 0.5], ["Cl", "2i", 0.0924, 0.4865, 0.751], ["Cl", "2i", 0.1656, 0.8, 0.3773], ["Cl", "2i", 0.3288, 0.3355, 0.4615], ["Cl", "2i", 0.4791, 0.7871, 0.9527]]}}, "values": {"formation_energy_eV_per_atom": -1.351, "energy_above_hull_meV_per_atom": 90, "cohesive_energy_eV_per_atom": 3.39, "band_gap_eV": 0.4, "gap_is_direct": true, "least_direct_gap_eV": 0.4, "density_g_per_cm3": 3.44, "volume_Å3_per_atom": 27.3, "magnetic_order": "none", "dimensions_of_bonding": 3, "is_polar": false, "nearest_neighbours_Å": {"Nb–Cl": 2.35, "Ag–Cl": 2.5, "Rb–Cl": 3.3}, "neighbours": {"Rb": "8 Cl at 3.30 to 3.66 Å [2 more Cl at 4.20 Å]", "Ag": "4 Cl (1 at 2.50, 2 at 2.58 and 1 at 2.77 Å) [AgCl₄, with angles of 94 to 152°]", "Nb": "6 Cl (2 at 2.35, 2 at 2.37 and 2 at 2.40 Å) [NbCl₆ octahedron]", "Cl1": "1 Nb at 2.40 Å, 1 Ag at 2.77 Å (Nb–Cl–Ag 108°) and 1 Rb at 3.41 Å", "Cl2": "1 Nb at 2.35 Å and 1 Rb at 3.30 Å", "Cl3": "1 Nb at 2.37 Å and 1 Ag at 2.58 Å (Nb–Cl–Ag 100°)", "Cl4": "2 Ag at 2.50 and 2.58 Å (81° apart) and 2 Rb at 3.34 and 3.66 Å"}, "shortest_distances_of_other_pairs_Å": {"Ag–Ag": 3.3, "Ag–Nb": 3.8}, "lowest_mixture_of_other_formulas": [{"formula": "RbNbCl6", "space_group": "C2/c", "share_of_atoms": 0.667, "formation_energy_eV_per_atom": -1.826, "structure_is_from": "the Materials Project"}, {"formula": "AgCl", "space_group": "Fm-3m", "share_of_atoms": 0.333, "formation_energy_eV_per_atom": -0.673, "structure_is_from": "the Materials Project"}], "energy_above_that_mixture_meV_per_atom": 90}, "notes_on_the_results": {"notes": ["With a gap as narrow as this crystal's, r²SCAN+rVV10 can put the wrong valley lowest, as it does in Ge.", "The crystal's relaxation moved far from the starting structure.", "Through its 4 Cl, Ag shares an edge with 1 Ag, and corners with 2 Nb. Through its 6 Cl, Nb shares corners with 4 Ag. That count leaves out Rb.", "No lower state came from starting with parallel or opposed spins.", "The band gap is direct, at the zone-boundary point k = (0.5, 0, 0.5). Here k is in the reciprocal axes of the conventional cell."], "on_the_method": {"known_error": "On compounds with a large volume per atom in our tests, it missed measured formation enthalpies by 0.06 eV per atom and volumes by 1.7% on average. Its competing phases and elements may have used any of our builds. Put on one zero, their energies agreed within 0.13 meV per atom in nine of ten, but about one magnetic run in fifty ended in another state."}}, "run_times": {"relaxation_and_ground_state": ["The learned potential PET-MAD, first guess at the structure, which DFT may not use (12 atoms): 15 s on 4 vCPUs (Intel Xeon).", "r²SCAN+rVV10 single point, 4 runs (12 atoms): from 11 s (45 k-points, spin-polarised, light settings) to 22 s (120 k-points) on 16 vCPUs (Intel Xeon), summing to 58 s.", "r²SCAN+rVV10 single point (12 atoms, 45 k-points, light settings): 12 s on 4 vCPUs (Intel Xeon).", "r²SCAN+rVV10 relaxation, 2 runs (12 atoms): 8 s (60 k-points, 2 steps) and 22 s (48 k-points, 9 steps) on 16 vCPUs (Intel Xeon).", "r²SCAN+rVV10 single point with band energies, 3 runs (12 atoms, 75 k-points): from 10 s (bands at 24 k-points) to 23 s (bands at 230 k-points) on 16 vCPUs (Intel Xeon), summing to 49 s.", "Together these used 38 vCPU-minutes."]}}